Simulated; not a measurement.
{"formula": "Zr12In3Ga", "space_group": "P4/mmm", "property": "optical response and colour of a metal", "method": {"name": "r²SCAN", "program": "dft", "known_error": "In our tests on 21 metals, its reflectance near 633 nm missed the measured one by 4 percentage points in the median, but by 19 to 28 in copper, TiN and AuAl₂, and in an earlier test by 38 in VN."}, "notes": ["The spectrum is that of independent particles, without local fields or spin–orbit coupling. The free electrons' damping isn't calculated, but taken as 0.1 eV. The transitions between bands are smeared by 0.1 eV, and their lifetimes, which would smooth peaks and dips, are left out.", "A reflectance is a flat surface's at normal incidence, and the colour is that of its mirror reflection in daylight. They and ε are means over polarisations. The film is free-standing and has that mean ε, and the sunlight is AM1.5G. The sphere is far smaller than the wavelength, and a value for a range is a mean over photon energy.", "The lowest plasmon is taken as the first energy at which ε₁ rises through zero with an ε₂ under 2, or under 5 if that zero is sharp. The strongest peak of energy loss can lie far higher. Over 8 eV ε₁ often grazes zero, so the plasmon can be many eV wide, and another zero could have counted. Its energy hasn't been tested against measurement."], "structure": {"cell": {"a": 4.44, "c": 17.712}, "sites": [["Zr", "1a", 0, 0, 0], ["Zr", "1b", 0, 0, 0.5], ["Zr", "2g", 0, 0, 0.2538], ["Zr", "4i", 0, 0.5, 0.1267], ["Zr", "4i", 0, 0.5, 0.3808], ["In", "1c", 0.5, 0.5, 0], ["In", "2h", 0.5, 0.5, 0.2534], ["Ga", "1d", 0.5, 0.5, 0.5]], "relaxed_in": "r²SCAN", "starting_structure": "a calculated one from the Alexandria database"}, "values": {"unscreened_plasma_energy_of_free_electrons_eV": 3.46, "least_unscreened_plasma_energy_over_polarisations_eV": 3.32, "polarisation_of_plasmon_and_onset": "none, as they are those of the mean ε", "lowest_plasmon_eV": 15.89, "interband_onset_eV": null, "reflectance_percent": {"450 nm": 53, "550 nm": 57, "633 nm": 56, "650 nm": 56}, "permittivity_at_633_nm": {"ε1": -1.6, "ε2": 21}, "interband_ε2": {"0.5 eV": 67, "0.75 eV": 66, "1 eV": 50, "1.25 eV": 39, "1.5 eV": 30, "2 eV": 21, "3 eV": 15, "5 eV": 5.3}, "plasmonic_quality_−ε1/ε2_at_633_nm": 0.07, "colour_CIELAB": {"L*": 80, "a*": -2, "b*": 2, "C*": 2}, "sunlight_absorbed_by_an_opaque_piece_percent": 38, "daylight_through_a_10_nm_film_percent": 21, "width_of_hyperbolic_range_eV": 0.0, "absorption_of_a_small_sphere_in_water_um2_per_um3": {"400 to 700 nm": 15, "700 to 1350 nm": 4.4}, "mean_interband_ε2_from_800_to_2500_nm": 50}, "ground_state": {"method": "r²SCAN", "program": "dft", "energy_above_hull_meV_per_atom": 14, "magnetic_order": "none"}, "notes_on_the_results": {"notes": ["The free electrons' plasma energy is 3.46 eV (3.5 across c and 3.3 along c). The mean ε₁ first rises through zero at 0.61 eV, but with an ε₂ of 68 that is too damped to count as a plasmon. The lowest zero that is sharp, or has little loss, is the plasmon at 15.89 eV.", "Up to 8 eV, the mean ε₂ of the transitions between bands has local peaks of 14 at 3.9 eV and 9.8 at 6.8 eV. It is already over 1 at 0.3 eV, the lowest energy that is looked at, so no onset is given. A clear window, in which it stays under 1 just above the plasmon, is looked for only where the plasmon lies under 5 eV.", "Between 0.5 and 5 eV, a small sphere of it in water absorbs with its most prominent peak at 4.96 eV, where its cross-section for each volume is 97 μm² per μm³ and ε is −2.6 + 5.3i. The sphere's plasmon needs ε₁ near −3.5 and a small ε₂.", "From 5.85 eV to 5.95 eV, ε₁ is negative for one polarisation and positive for another, and that is the widest of several such stretches. But to count as hyperbolic it has to be larger in size than ε₂ in both, and no such range is 0.05 eV wide. Within that stretch it comes nearest at 5.88 eV, where ε is −0.31 + 6.6i across c and 0.17 + 6.6i along c."]}, "run_times": {"this_property": ["r²SCAN single point with independent-particle optics (16 atoms, 196 k-points, 98-point k-mesh for the optics, 259 bands, k·p interpolation between the k-points): 4.9 min on 4 vCPUs (Intel Xeon)."]}}